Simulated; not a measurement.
{"formula": "Mn2FeSnN", "space_group": "P4/mmm", "property": "relaxed structure and formation energy", "method": {"name": "r²SCAN", "program": "dft", "known_error": "On magnetic metals in our tests, it missed measured formation enthalpies by 0.08 eV per atom and volumes by 2% on average. Its competing phases and elements may have used any of our builds. Put on one zero, their energies agreed within 0.13 meV per atom in nine of ten, but about one magnetic run in fifty ended in another state."}, "notes": ["A learned potential took the relaxation's first steps, and DFT finished it. No distortion of lower symmetry was looked for, except any that an order of spins or orbitals brings, so the crystal may be unstable against one.", "The values with spin–orbit coupling rest on a further run, with no atom moved and the spins started along c. All the others leave it out.", "The hull is built from a list of measured and predicted phases of these elements, in the same method. Most of those were relaxed by a learned potential and then loosely by DFT, which in a few left the potential's cell as it was.", "In our tests the cohesive energies of 22 transition metals missed by 0.4 eV per atom on average, and a compound carries its elements' errors in proportion.", "The states at the Fermi level are averaged over about 0.1 eV.", "Our list of phases has no other structure of this formula, so none was compared.", "r²SCAN can give a metal moments that are too large, or that the real one lacks, and can choose the wrong order.", "r²SCAN's large moments on Mn made several metals' volumes over 5% too large in our tests.", "r²SCAN puts the magnetic metals Cr, Fe and Co too low in energy beside many of their compounds, so this crystal's energy above the hull may be too high."], "caution": "Some of these results are doubtful; see the notes after them.", "structure": {"cell": {"a": 4.128, "c": 3.877}, "sites": [["Mn", "2e", 0, 0.5, 0.5], ["Fe", "1a", 0, 0, 0], ["Sn", "1c", 0.5, 0.5, 0], ["N", "1b", 0, 0, 0.5]], "relaxed_in": "r²SCAN", "before_relaxation": {"source": "a calculated one from the Alexandria database", "space_group": "P4/mmm", "cell": {"a": 3.857, "c": 3.959}, "sites": [["Mn", "2e", 0, 0.5, 0.5], ["Fe", "1a", 0, 0, 0], ["Sn", "1c", 0.5, 0.5, 0], ["N", "1b", 0, 0, 0.5]]}}, "values": {"formation_energy_eV_per_atom": -0.211, "energy_above_hull_meV_per_atom": 95, "cohesive_energy_eV_per_atom": 4.05, "band_gap_eV": 0.0, "states_at_fermi_level_per_eV_per_atom": 0.35, "unenhanced_sommerfeld_coefficient_mJ_per_K2_per_mol_of_atoms": 0.83, "density_g_per_cm3": 7.5, "volume_Å3_per_atom": 13.22, "magnetic_order": "ferrimagnetic", "kind_of_order_is_decided_in_this_method": false, "net_moment_μB_per_formula_unit": 2.65, "formation_energy_with_spin_orbit_eV_per_atom": -0.211, "band_gap_with_spin_orbit_eV": 0.0, "states_at_fermi_level_with_spin_orbit_per_eV_per_atom": 0.35, "dimensions_of_bonding": 3, "is_polar": false, "nearest_neighbours_Å": {"Fe–N": 1.94, "Mn–N": 2.06, "Mn–Sn": 2.83}, "neighbours": {"Mn": "2 N at 2.06 Å (180° apart), 4 Fe at 2.83 Å, 4 Sn at 2.83 Å and 4 Mn at 2.92 Å", "Fe": "2 N at 1.94 Å (180° apart), 8 Mn at 2.83 Å and 4 Sn at 2.92 Å", "Sn": "8 Mn at 2.83 Å and 4 Fe at 2.92 Å [cuboctahedron]", "N": "2 Fe at 1.94 Å and 4 Mn at 2.06 Å [NFe₂Mn₄ octahedron]"}, "shortest_distances_of_other_pairs_Å": {"Fe–Fe": 3.88, "Sn–Sn": 3.88}, "lowest_mixture_of_other_formulas": [{"formula": "Mn3N2", "space_group": "I4/mmm", "share_of_atoms": 0.333, "formation_energy_eV_per_atom": -0.585, "structure_is_from": "the Materials Project"}, {"formula": "Mn3SnN", "space_group": "Pm-3m", "share_of_atoms": 0.333, "formation_energy_eV_per_atom": -0.331, "structure_is_from": "the Materials Project"}, {"formula": "Fe", "share_of_atoms": 0.2}, {"formula": "Sn", "share_of_atoms": 0.133}], "energy_above_that_mixture_meV_per_atom": 95}, "notes_on_the_results": {"notes": ["The formation energy is relative to antiferromagnetic δ-Mn (lower in r²SCAN than its usual form), ferromagnetic bcc Fe, grey Sn and N₂ molecules.", "The magnetic order is undecided, since most of the net moment is that of Fe spins, alone or in chains or layers, on which the other spins' couplings largely cancel, and no order was obtained that differs only in that these alternate.", "In its magnetic order, a distortion strains the crystal by up to 0.8%, which is averaged out in the structure that is given. Before that averaging, half of Mn has 2 N at 2.05 Å and half has 2 N at 2.08 Å."]}, "run_times": {"relaxation_and_ground_state": ["The learned potential PET-OMat, first guess at the structure, which DFT may not use (5 atoms): 7 s on 4 vCPUs (Intel Xeon).", "r²SCAN single point, 18 runs (spin-polarised): from 7 s (5 atoms, 128 k-points) to 20 s (5 atoms, 1,296 k-points) on 4 vCPUs, summing to 3.9 min.", "r²SCAN single point, 2 runs (10 atoms, spin-polarised, light settings): 5 s (7×7×7 k-mesh) and 8 s (300 k-points) on 16 vCPUs (AMD EPYC).", "r²SCAN relaxation, 2 runs (5 atoms, spin-polarised): 21 s (588 k-points, 6 steps) and 25 s (600 k-points, 8 steps) on 4 vCPUs (Intel Xeon).", "r²SCAN relaxation (5 atoms, 588 k-points, spin-polarised, 5 steps): 9 s on 16 vCPUs (AMD EPYC).", "r²SCAN single point (5 atoms, 640 k-points, spin-polarised, light settings): 31 s on 4 vCPUs (AMD EPYC).", "r²SCAN single point with band energies (5 atoms, 1,296 k-points, bands at 498 k-points, spin-polarised): 13 s on 16 vCPUs (AMD EPYC).", "r²SCAN single point with density of states (5 atoms, 250 k-points, 2,000-point k-mesh for the density of states, spin-polarised): 19 s on 4 vCPUs (AMD EPYC).", "r²SCAN+SOC single point with density of states (5 atoms, 250 k-points, 2,000-point k-mesh for the density of states): 11 s on 16 vCPUs (AMD EPYC).", "Together these used 35 vCPU-minutes."]}}